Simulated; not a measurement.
{"formula": "CaPdAu2", "space_group": "R-3m", "property": "relaxed structure and formation energy", "method": {"name": "r²SCAN", "program": "our DFT code", "known_error": "On alloys and other crystals with few anions or none in our tests, it missed measured formation enthalpies by 0.05 eV per atom and volumes by 1.5% on average. Its competing phases and elements may have used any of our builds. Put on one zero, their energies agreed within 0.13 meV per atom in nine of ten, but about one magnetic run in fifty ended in another state."}, "notes": ["A learned potential took the relaxation's first steps, and DFT finished it. No distortion of lower symmetry was looked for, except any that an order of spins or orbitals brings, so the crystal may be unstable against one.", "The values with spin–orbit coupling rest on a further run, with no atom moved. All the others leave it out. In our tests on six compounds, our DFT code and VASP differed by 0.01 eV per atom on average in the coupling's effect on the formation energy.", "The hull is built from a list of measured and predicted phases of these elements, in the same method. Most of those were relaxed by a learned potential and then loosely by DFT, which in a few left the potential's cell as it was.", "In our tests the cohesive energies of 22 transition metals missed by 0.4 eV per atom on average, and a compound carries its elements' errors in proportion.", "The states at the Fermi level are averaged over about 0.1 eV.", "A label such as Ca1 counts that element's sites, in the structure's order.", "The formation energy is relative to fcc Ca, fcc Pd (ferromagnetic in r²SCAN, unlike the real metal; the moments lower that metal by about 10 meV per Pd atom) and fcc Au."], "structure": {"cell": {"a": 5.529, "c": 27.11}, "sites": [["Ca", "3a", 0, 0, 0], ["Ca", "6c", 0, 0, 0.1414], ["Pd", "3b", 0, 0, 0.5], ["Pd", "6c", 0, 0, 0.3331], ["Au", "18h", 0.1652, 0.8348, 0.2491]], "relaxed_in": "r²SCAN", "before_relaxation": {"source": "a calculated one from the Alexandria database", "space_group": "R-3m", "cell": {"a": 5.552, "c": 27.674}, "sites": [["Ca", "3a", 0, 0, 0], ["Ca", "6c", 0, 0, 0.1418], ["Pd", "3b", 0, 0, 0.5], ["Pd", "6c", 0, 0, 0.3331], ["Au", "18h", 0.1653, 0.8347, 0.2492]]}}, "values": {"formation_energy_eV_per_atom": -0.632, "energy_above_hull_meV_per_atom": 27, "cohesive_energy_eV_per_atom": 3.89, "band_gap_eV": 0.0, "states_at_fermi_level_per_eV_per_atom": 0.29, "unenhanced_sommerfeld_coefficient_mJ_per_K2_per_mol_of_atoms": 0.69, "density_g_per_cm3": 11.25, "volume_Å3_per_atom": 19.93, "magnetic_order": "none", "formation_energy_with_spin_orbit_eV_per_atom": -0.647, "band_gap_with_spin_orbit_eV": 0.0, "states_at_fermi_level_with_spin_orbit_per_eV_per_atom": 0.3, "dimensions_of_bonding": 3, "is_polar": false, "nearest_neighbours_Å": {"Au–Au": 2.74, "Pd–Au": 2.76, "Ca–Au": 3.17, "Ca–Pd": 3.19}, "neighbours": {"Ca1": "6 Pd at 3.19 Å, 12 Au at 3.59 Å and 2 Ca at 3.83 Å", "Ca2": "9 Au (6 at 3.17 and 3 at 3.32 Å), 3 Pd at 3.26 Å and 4 Ca (3 at 3.47 and 1 at 3.83 Å)", "Pd1": "6 Au at 2.76 Å and 6 Ca at 3.26 Å [icosahedron]", "Pd2": "6 Au (3 at 2.77 and 3 at 2.80 Å), 3 Ca at 3.19 Å and 3 Pd at 3.19 Å", "Au": "4 Au (2 at 2.74 and 2 at 2.79 Å), 3 Pd (1 at 2.76, 1 at 2.77 and 1 at 2.80 Å) and 5 Ca (2 at 3.17, 1 at 3.32 and 2 at 3.59 Å) [icosahedron]"}, "lowest_mixture_of_other_formulas": [{"formula": "Ca2Pd3Au4", "space_group": "Fmmm", "share_of_atoms": 0.75, "formation_energy_eV_per_atom": -0.624, "structure_is_from": "Alexandria"}, {"formula": "CaAu2", "space_group": "Imma", "share_of_atoms": 0.25, "formation_energy_eV_per_atom": -0.763, "structure_is_from": "the Materials Project"}], "energy_above_that_mixture_meV_per_atom": 27}, "notes_on_the_results": {"notes": ["Learned potentials relaxed some other structures of this formula and put them higher, and DFT didn't calculate them. The nearest is in space group Fm-3m, and is estimated to lie about 95 meV per atom higher.", "The relaxed crystal is itself among the listed phases, one from Alexandria.", "No lower state came from starting with parallel spins.", "Its electrons could fill whole bands, but these overlap the next by at least 1.36 eV."]}, "run_times": {"relaxation_and_ground_state": ["The learned potential PET-MAD, first guess at the structure, which DFT may not use (12 atoms): 13 s on 4 vCPUs (AMD EPYC).", "Our DFT code, r²SCAN single point, 5 runs (12 atoms): from 13 s (32 k-points, spin-polarised) to 23 s (392 k-points) on 4 vCPUs (AMD EPYC), summing to 90 s.", "Our DFT code, r²SCAN relaxation, 2 runs (12 atoms, 4 steps): 11 s (196 k-points) and 13 s (392 k-points) on 16 vCPUs.", "Our DFT code, r²SCAN single point with band energies (12 atoms, 196 k-points, bands at 98 k-points): 13 s on 16 vCPUs (AMD EPYC).", "Our DFT code, r²SCAN single point with density of states (12 atoms, 108 k-points, 864-point k-mesh for the density of states): 15 s on 16 vCPUs (AMD EPYC).", "Our DFT code, r²SCAN+SOC single point with density of states (12 atoms, 108 k-points, 864-point k-mesh for the density of states): 40 s on 16 vCPUs (AMD EPYC).", "Together these used 31 vCPU-minutes."]}}